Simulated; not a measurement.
{"formula": "Dy2O3", "space_group": "Ia-3", "property": "a dopant's or impurity's charge states, levels and formation energy", "of": {"defect": "Ir on Dy's site", "site": ["Dy", "8a", 0, 0, 0]}, "series": ["Guests on Dy's site in Dy2O3 (Ia-3)", "Ir on Dy's site in different crystals"], "results": {"r²SCAN": {"method": {"name": "r²SCAN supercell at one k-point, searched from several starting structures in PBEsol, corrected for its size, and set against HSE06's band edges", "program": "VASP 6.6.1 for the supercells and the alignment of the band edges, and our DFT code for the host's permittivities, gap in HSE06 and competing phases, with our own scripts for the search, the relaxations and the size correction", "known_error": "As it's run here, against 33 measured levels of 4d and 5d metals on a site (21 in Si or Ge), this method was 0.18 eV off on average, or 14% of the gap (35% at worst), and mostly too high, where guessing mid-gap is 26% off. Any that it didn't find in the gap (5) count as at its edge. That passed our mark. The tests of the method as it's run here weren't blind: the calculation, and our rules for which values count, were refined after results on those cases had been seen, though nothing was fitted to them. Formation energies were checked only for 8 interstitial 3d metals in Si, and were 0.43 eV (16%) from measured ones on average, and mostly too low.", "formation_energies": "They are VASP's, and aren't shifted to our DFT code's, since no repeat in that code gave one. Only one of the host's elements is set by our DFT code's formation energy of the host. VASP's PAW files here are lighter, and on 247 binary compounds such files' formation energies differed from our DFT code's by 2% on average, but by up to 0.6 eV an ion in oxides."}, "values": {"stable_charges": null, "transition_levels": null, "formation_energy_with_fermi_level_at_valence_band_top_eV": null, "formation_energy_with_fermi_level_in_mid_gap_eV": null}}, "HSE06": {"method": {"name": "HSE06 supercell at one k-point, with the atoms relaxed from where r²SCAN left them after a search in PBEsol, and corrected for its size", "program": "Our DFT code, after the semilocal runs in VASP 6.6.1, with our own scripts for the search, the relaxations and the size correction", "known_error": "As it's run here, against 33 measured levels of 4d and 5d metals on a site (21 in Si or Ge), this method was 0.12 eV off on average, or 10% of the gap (32% at worst), and mostly too high, where guessing mid-gap is 26% off. Any that it didn't find in the gap (6) count as at its edge. That passed our mark. The tests of the method as it's run here weren't blind: the calculation, and our rules for which values count, were refined after results on those cases had been seen, though nothing was fitted to them."}, "values": {"stable_charges": null, "transition_levels": null}}, "DD-RSH-CAM": {"method": {"name": "DD-RSH-CAM supercell at one k-point, with the atoms relaxed from where r²SCAN left them after a search in PBEsol, and corrected for its size", "program": "Our DFT code, after the semilocal runs in VASP 6.6.1, with our own scripts for the search, the relaxations and the size correction", "known_error": "As it's run here, against 31 measured levels of 4d and 5d metals on a site (21 in Si or Ge), this method was 0.17 eV off on average, or 13% of the gap (32% at worst), and mostly too high, where guessing mid-gap is 25% off. Any that it didn't find in the gap (6) count as at its edge. That passed our mark. It gave no value for 2 more. The tests of the method as it's run here weren't blind: the calculation, and our rules for which values count, were refined after results on those cases had been seen, though nothing was fitted to them."}, "values": {"stable_charges": null, "transition_levels": null}}}, "explaining_quantities": {"about": "These are for the first supercell, and the charges that came out stable, except those whose energy is only an estimate. Each functional relaxes from the last one's structure, and stops once it's predicted to gain under 8 meV more (16 in r²SCAN, after its first step), so distances may be a few hundredths of an Å off its own minimum, or still the last one's. One k-point can split bonds that should be equal, by as much as 6% for a soft centre in a narrow gap, and so a splitting of that size doesn't show a real distortion. A guest's move off its site may be false too. Orbitals are Kohn–Sham ones at the supercell's one k-point, which misses the band edges, and count from that functional's own valence-band top with no correction for the cell's charge, so they aren't transition levels. The nearest atoms needn't all be bonded.", "host_band_edges_on_r²SCAN's_structure_with_the_mean_potentials_aligned": {"r²SCAN": {"valence_band_top_eV": 0.0, "conduction_band_bottom_eV": 4.52}, "HSE06": {"valence_band_top_eV": -0.75, "conduction_band_bottom_eV": 4.7}}, "r²SCAN": {"moments_and_shares": "within VASP's atomic spheres", "nearest_atoms_of_the_replaced_atom_Å": {"O": [2.28, 2.28, 2.28, 2.28, 2.28, 2.28]}, "by_charge": {"+3": {"is_settled": false, "nearest_atoms_Å": {"O": [1.97, 1.97, 1.97, 1.97, 1.98, 1.98]}, "guest_off_its_site_Å": 0.0, "largest_move_of_a_host_atom_Å": 0.34, "the_cell's_moment_μB": 3, "moment_on_the_guest_μB": 1.63, "highest_filled_orbital": {"eV": -0.11, "percent_on_the_guest": 5}, "lowest_empty_orbital": {"eV": 0.92, "percent_on_the_guest": 55}}, "+2": {"is_settled": false, "no_atom_moved_in_this_functional": true, "nearest_atoms_Å": {"O": [2.02, 2.02, 2.02, 2.02, 2.03, 2.03]}, "guest_off_its_site_Å": 0.0, "largest_move_of_a_host_atom_Å": 0.28, "the_cell's_moment_μB": 2, "moment_on_the_guest_μB": 1.27, "highest_filled_orbital": {"eV": 0.9, "percent_on_the_guest": 56}, "lowest_empty_orbital": {"eV": 1.41, "percent_on_the_guest": 63}}, "+1": {"is_settled": false, "nearest_atoms_Å": {"O": [2.07, 2.07, 2.09, 2.09, 2.1, 2.1]}, "guest_off_its_site_Å": 0.0, "largest_move_of_a_host_atom_Å": 0.23, "the_cell's_moment_μB": 1, "moment_on_the_guest_μB": 0.72, "highest_filled_orbital": {"eV": 1.49, "percent_on_the_guest": 66}, "lowest_empty_orbital": {"eV": 1.93, "percent_on_the_guest": 70}}, "0": {"is_settled": false, "no_atom_moved_in_this_functional": true, "nearest_atoms_Å": {"O": [2.15, 2.15, 2.15, 2.15, 2.15, 2.16]}, "guest_off_its_site_Å": 0.0, "largest_move_of_a_host_atom_Å": 0.14, "the_cell's_moment_μB": 0, "highest_filled_orbital": {"eV": 1.98, "percent_on_the_guest": 72}, "lowest_empty_orbital": {"eV": 4.6, "percent_on_the_guest": 58}}, "-3": {"is_settled": false, "nearest_atoms_Å": {"O": [2.01, 2.01, 2.94], "Dy": [2.84, 2.98, 3.02]}, "largest_move_of_a_host_atom_Å": 0.5, "the_cell's_moment_μB": 1, "moment_on_the_guest_μB": 0.85, "highest_filled_orbital": {"eV": 2.6, "percent_on_the_guest": 76}, "lowest_empty_orbital": {"eV": 3.79, "percent_on_the_guest": 80}}, "-4": {"is_settled": false, "nearest_atoms_Å": {"O": [2.06, 2.1, 2.87], "Dy": [2.75, 2.84, 2.92]}, "guest_off_its_site_Å": 1.41, "largest_move_of_a_host_atom_Å": 0.51, "the_cell's_moment_μB": 0, "highest_filled_orbital": {"eV": 3.29, "percent_on_the_guest": 80}, "lowest_empty_orbital": {"eV": 5.03, "percent_on_the_guest": 3}}}}, "HSE06": {"moments_and_shares": "Hirshfeld's and Voronoi's, in our DFT code", "nearest_atoms_of_the_replaced_atom_Å": {"O": [2.28, 2.28, 2.28, 2.28, 2.28, 2.28]}, "by_charge": {"+3": {"is_settled": false, "nearest_atoms_Å": {"O": [1.94, 1.94, 1.94, 1.94, 1.94, 1.94]}, "guest_off_its_site_Å": 0.0, "largest_move_of_a_host_atom_Å": 0.37, "the_cell's_moment_μB": 3, "moment_on_the_guest_μB": 1.7, "highest_filled_orbital": {"eV": -0.13, "percent_on_the_guest": 1}, "lowest_empty_orbital": {"eV": 1.97, "percent_on_the_guest": 51}}, "+2": {"is_settled": false, "nearest_atoms_Å": {"O": [1.98, 1.98, 1.98, 1.98, 1.99, 1.99]}, "guest_off_its_site_Å": 0.0, "largest_move_of_a_host_atom_Å": 0.32, "the_cell's_moment_μB": 2, "highest_filled_orbital": {"eV": 0.87, "percent_on_the_guest": 47}, "lowest_empty_orbital": {"eV": 2.7, "percent_on_the_guest": 58}}, "+1": {"is_settled": false, "nearest_atoms_Å": {"O": [2.03, 2.03, 2.03, 2.03, 2.1, 2.1]}, "guest_off_its_site_Å": 0.0, "largest_move_of_a_host_atom_Å": 0.27, "the_cell's_moment_μB": 1, "moment_on_the_guest_μB": 0.73, "highest_filled_orbital": {"eV": 1.4, "percent_on_the_guest": 56}, "lowest_empty_orbital": {"eV": 3.42, "percent_on_the_guest": 64}}, "0": {"is_settled": false, "nearest_atoms_Å": {"O": [2.13, 2.13, 2.13, 2.13, 2.13, 2.13]}, "guest_off_its_site_Å": 0.0, "largest_move_of_a_host_atom_Å": 0.16, "the_cell's_moment_μB": 0, "highest_filled_orbital": {"eV": 1.96, "percent_on_the_guest": 64}, "lowest_empty_orbital": {"eV": 5.74, "percent_on_the_guest": 1}}, "-3": {"is_settled": false, "nearest_atoms_Å": {"O": [1.98, 1.99, 2.93], "Dy": [2.82, 2.96, 3.01]}, "guest_off_its_site_Å": 1.32, "largest_move_of_a_host_atom_Å": 0.48, "the_cell's_moment_μB": 1, "moment_on_the_guest_μB": 0.85, "highest_filled_orbital": {"eV": 2.78, "percent_on_the_guest": 68}, "lowest_empty_orbital": {"eV": 5.38, "percent_on_the_guest": 70}}, "-4": {"is_settled": false, "nearest_atoms_Å": {"O": [2.04, 2.08, 2.88], "Dy": [2.72, 2.83, 2.91]}, "guest_off_its_site_Å": 1.44, "largest_move_of_a_host_atom_Å": 0.49, "the_cell's_moment_μB": 0, "highest_filled_orbital": {"eV": 3.49, "percent_on_the_guest": 73}, "lowest_empty_orbital": {"eV": 5.99, "percent_on_the_guest": 2}}}}, "DD-RSH-CAM": {"moments_and_shares": "Hirshfeld's and Voronoi's, in our DFT code", "nearest_atoms_of_the_replaced_atom_Å": {"O": [2.28, 2.28, 2.28, 2.28, 2.28, 2.28]}, "by_charge": {"+3": {"is_settled": false, "nearest_atoms_Å": {"O": [1.92, 1.92, 1.92, 1.92, 1.92, 1.92]}, "guest_off_its_site_Å": 0.0, "largest_move_of_a_host_atom_Å": 0.39, "the_cell's_moment_μB": 3, "moment_on_the_guest_μB": 1.84, "highest_filled_orbital": {"eV": -0.13, "percent_on_the_guest": 0}, "lowest_empty_orbital": {"eV": 3.45, "percent_on_the_guest": 54}}, "+2": {"is_settled": false, "nearest_atoms_Å": {"O": [1.97, 1.97, 1.97, 1.97, 1.98, 1.98]}, "guest_off_its_site_Å": 0.0, "largest_move_of_a_host_atom_Å": 0.33, "the_cell's_moment_μB": 2, "moment_on_the_guest_μB": 1.42, "highest_filled_orbital": {"eV": 0.77, "percent_on_the_guest": 44}, "lowest_empty_orbital": {"eV": 4.32, "percent_on_the_guest": 61}}, "+1": {"is_settled": false, "nearest_atoms_Å": {"O": [2.02, 2.02, 2.02, 2.02, 2.09, 2.09]}, "guest_off_its_site_Å": 0.0, "largest_move_of_a_host_atom_Å": 0.28, "the_cell's_moment_μB": 1, "moment_on_the_guest_μB": 0.78, "highest_filled_orbital": {"eV": 1.31, "percent_on_the_guest": 54}, "lowest_empty_orbital": {"eV": 5.13, "percent_on_the_guest": 66}}, "0": {"is_settled": false, "nearest_atoms_Å": {"O": [2.12, 2.12, 2.12, 2.12, 2.12, 2.12]}, "guest_off_its_site_Å": 0.0, "largest_move_of_a_host_atom_Å": 0.17, "the_cell's_moment_μB": 0, "highest_filled_orbital": {"eV": 1.86, "percent_on_the_guest": 62}, "lowest_empty_orbital": {"eV": 7.04, "percent_on_the_guest": 1}}, "-1": {"is_settled": false, "nearest_atoms_Å": {"O": [2.15, 2.15, 2.16, 2.16, 2.57, 2.6]}, "guest_off_its_site_Å": 0.0, "largest_move_of_a_host_atom_Å": 0.32, "the_cell's_moment_μB": 1, "moment_on_the_guest_μB": 0.83, "highest_filled_orbital": {"eV": 2.66, "percent_on_the_guest": 59}, "lowest_empty_orbital": {"eV": 7.13, "percent_on_the_guest": 4}}, "-3": {"is_settled": false, "nearest_atoms_Å": {"O": [1.97, 1.98, 2.93], "Dy": [2.85, 2.97, 3.03]}, "guest_off_its_site_Å": 1.29, "largest_move_of_a_host_atom_Å": 0.5, "the_cell's_moment_μB": 1, "moment_on_the_guest_μB": 0.89, "highest_filled_orbital": {"eV": 3.05, "percent_on_the_guest": 63}, "lowest_empty_orbital": {"eV": 7.3, "percent_on_the_guest": 2}}, "-4": {"is_settled": false, "nearest_atoms_Å": {"O": [2.03, 2.07, 2.88], "Dy": [2.74, 2.83, 2.92]}, "guest_off_its_site_Å": 1.41, "largest_move_of_a_host_atom_Å": 0.51, "the_cell's_moment_μB": 0, "highest_filled_orbital": {"eV": 3.77, "percent_on_the_guest": 72}, "lowest_empty_orbital": {"eV": 7.31, "percent_on_the_guest": 2}}}}}, "structure": {"host": {"relaxed_in": "r²SCAN", "relaxed_by": "VASP 6.6.1", "cell": {"a": 10.599}, "sites": [["Dy", "8a", 0, 0, 0], ["Dy", "24d", 0.2823, 0, 0.25], ["O", "48e", 0.0986, 0.1412, 0.6295]], "starting_structure": "a calculated one from the Materials Project"}, "defect_in_r²SCAN": {"supercell_vectors_Å": [[0.0, 0.0, -10.599], [0.0, 10.599, 0.0], [10.599, 0.0, 0.0]], "the_16_nearest_atoms_from_the_guest_by_charge_Å": {"+3, not settled": [["O", 0.79, -1.32, -1.24], ["O", -0.79, 1.31, 1.24], ["O", -1.31, -1.24, 0.79], ["O", 1.32, 1.24, -0.79], ["O", -1.24, 0.79, -1.32], ["O", 1.24, -0.79, 1.32], ["Dy", 2.3, 0.02, -2.67], ["Dy", -0.02, 2.67, -2.3], ["Dy", -2.3, -0.02, 2.67], ["Dy", -2.67, 2.3, 0.02], ["Dy", 2.67, -2.3, -0.02], ["Dy", 0.02, -2.67, 2.3], ["Dy", -3.01, -0.06, -2.67], ["Dy", 2.67, 3.01, 0.06], ["Dy", -2.67, -3.01, -0.06], ["Dy", 3.01, 0.06, 2.67]], "+2, not settled": [["O", 1.26, -0.85, 1.34], ["O", 1.34, 1.26, -0.85], ["O", -1.26, 0.85, -1.34], ["O", -1.34, -1.26, 0.85], ["O", -0.85, 1.34, 1.26], ["O", 0.85, -1.34, -1.26], ["Dy", -2.28, -0.02, 2.65], ["Dy", -2.65, 2.28, 0.02], ["Dy", 0.02, -2.65, 2.28], ["Dy", -0.02, 2.65, -2.28], ["Dy", 2.28, 0.02, -2.65], ["Dy", 2.65, -2.28, -0.02], ["Dy", -2.66, -2.99, -0.05], ["Dy", 0.05, 2.66, 2.99], ["Dy", 2.99, 0.05, 2.66], ["Dy", -2.99, -0.05, -2.66]], "+1, not settled": [["O", -1.28, 0.88, -1.36], ["O", 1.28, -0.88, 1.36], ["O", 0.91, -1.37, -1.3], ["O", -0.9, 1.37, 1.3], ["O", -1.38, -1.29, 0.91], ["O", 1.38, 1.29, -0.91], ["Dy", 0.02, -2.63, 2.26], ["Dy", -0.01, 2.63, -2.26], ["Dy", -2.63, 2.27, 0.03], ["Dy", 2.63, -2.27, -0.03], ["Dy", 2.28, 0.02, -2.64], ["Dy", -2.28, -0.02, 2.64], ["Dy", -2.64, -2.98, -0.03], ["Dy", 2.64, 2.98, 0.03], ["Dy", -0.03, -2.64, -2.98], ["Dy", 0.03, 2.64, 2.98]], "0, not settled": [["O", -0.95, 1.41, 1.32], ["O", 1.41, 1.32, -0.95], ["O", 1.32, -0.95, 1.41], ["O", 0.95, -1.41, -1.32], ["O", -1.32, 0.95, -1.41], ["O", -1.41, -1.32, 0.95], ["Dy", 2.25, 0.01, -2.61], ["Dy", -0.02, 2.61, -2.26], ["Dy", -2.26, -0.02, 2.61], ["Dy", -2.61, 2.26, 0.02], ["Dy", 2.61, -2.26, -0.02], ["Dy", 0.01, -2.61, 2.26], ["Dy", 2.63, 2.97, 0.03], ["Dy", 2.97, 0.02, 2.63], ["Dy", 0.03, 2.63, 2.97], ["Dy", -2.97, -0.03, -2.63]], "-3, not settled": [["O", -1.58, 0.41, 1.16], ["O", 1.35, 0.15, -1.49], ["Dy", 2.19, 1.79, -0.21], ["O", -1.98, 0.1, -2.17], ["Dy", -0.36, 1.42, -2.6], ["Dy", -0.29, 1.43, 2.65], ["O", 1.13, -2.48, 1.39], ["O", 0.65, 2.8, 1.17], ["Dy", -2.99, 1.08, -0.42], ["O", -2.11, -2.72, 0.95], ["O", 0.88, -2.93, -1.85], ["O", 3.5, 0.2, 0.73], ["Dy", 2.55, -1.16, 2.27], ["O", -1.92, 2.8, -1.36], ["O", 1.01, 3.09, -1.77], ["O", 1.01, -0.15, 3.57]], "-4, not settled": [["O", -1.6, 0.22, 1.28], ["O", 1.46, 0.05, -1.51], ["Dy", 2.2, 1.64, -0.16], ["Dy", -0.26, 1.28, -2.52], ["O", -1.9, -0.04, -2.15], ["Dy", -0.23, 1.26, 2.62], ["Dy", -2.85, 0.94, -0.36], ["O", 0.73, 2.72, 1.24], ["O", 1.19, -2.62, 1.45], ["O", -1.91, 2.7, -1.34], ["O", 3.55, 0.07, 0.77], ["O", 1.07, 3.01, -1.74], ["O", -2.07, -2.88, 1.0], ["Dy", 2.59, -1.29, 2.3], ["O", 0.96, -3.08, -1.83], ["O", 1.07, -0.29, 3.61]]}}}, "notes": {"on all the methods": ["Charges from +4 to −4 were calculated, in a supercell of 80 atoms whose images lie 10.6 Å apart. There, at one mean-value k-point, away from Γ, VASP relaxed 93 defect structures with PBEsol, and then, with r²SCAN, the best at each charge that the defect held. A relaxation stops, often at its first step in the second functional, once it is predicted to gain under 4 meV more in the first or 8 meV in the second (16 after its first step), and that gain is counted. One that runs out of steps may have up to 50 meV left. The size correction (after Kumagai and Oba) uses a static permittivity of 12.7. Each of two sites of Dy had its own search through the charges. The numbers here are for the site Dy1, on which the defect costs least in PBEsol at a charge of 0.", "The levels on the other site are only for information, and are from r²SCAN's energies, counted from HSE06's valence-band top. On Dy2 it costs 0.66 eV more in mid-gap, and has (+4/+3) at 0.21 eV; (+3/+2) at 1.19 eV; (+2/+1) at 1.89 eV; (+1/0) at 2.90 eV; (0/−1) at 3.41 eV; (−1/−2) at 4.00 eV; (−2/−3) at 4.63 eV; (−3/−4) at 4.76 eV.", "An electron that might trap itself beside it wasn't sought.", "Only the nearest neighbours are listed, so longer bonds may be left out.", "An element's sites are numbered in the order in which the structure lists them.", "Every value leaves out spin–orbit coupling, which in r²SCAN narrows the host's gap by 0.02 eV (0%). It is strong in the 5d shell of Ir, so any level or spin that involves that shell is less sure.", "The host was relaxed with its symmetry kept. On a coarser k-mesh that both codes took, VASP's gap with the supercell's PAW files differs from our DFT code's in HSE06 by +0.041 eV (+0.7%), and in DD-RSH-CAM by +0.044 eV (+0.7%). The conduction-band bottom is set by our DFT code's gap, so depths below it from VASP's cells would change by as much against VASP's own.", "DD-RSH-CAM's share of exact exchange comes from the electronic permittivity in r²SCAN, and wasn't made self-consistent. Fitted to the screening in the random-phase approximation on r²SCAN's bands, its inverse range is 1.41 Å⁻¹.", "The search can miss a lower structure. In the quickest 59 settled defects of a random sample, twelve further random starting structures at each charge that they held lowered the least energy at some Fermi level by over 0.1 eV in 8, in r²SCAN's first supercell, and by up to 1.3 eV (26% of that gap). This record's search had no such random structures.", "Our DFT code ran the hybrids, and any G₀W₀, on VASP's lattice, where its own r²SCAN has this crystal under a pressure of 3.3 GPa. ", "To scale any error here, 0.1 eV is 1.8% of this crystal's gap in HSE06. The tests and other runs of ours that the methods' notes cite mostly used earlier builds of the programs."], "on r²SCAN": ["The band edges are HSE06's, by our DFT code, 5.5 eV apart, with the top placed by VASP. Aligned by the mean electrostatic potential, HSE06's valence-band top lies 0.75 eV below r²SCAN's, and its conduction-band bottom 0.18 eV above r²SCAN's, whose gap is 4.52 eV with the supercell's settings. The 4f electrons of Dy are held in the core, so any band edge, level or trapping that they would bring is left out. Unless it is said below, a deep level stays put while those edges move, so its depth changes by that edge's shift.", "The defect's levels aren't settled, since at a charge of −1 a run didn't finish or didn't settle.", "The study goes on without counting those runs of the defect, so none of the numbers below is settled. As the Fermi level rises through the gap, the defect's charge goes from +3 to +2, then +1, then 0, then −3, then −4. (+3/+2) lies 1.09 eV above the valence-band top and 4.36 eV below the conduction-band bottom. (+2/+1) lies 1.85 eV above the valence-band top and 3.60 eV below the conduction-band bottom. (+1/0) lies 2.54 eV above the valence-band top and 2.91 eV below the conduction-band bottom. (0/−3) lies 4.41 eV above the valence-band top and 1.04 eV below the conduction-band bottom. It takes more than one electron at once (negative U), and there the charge −1 lies 0.08 eV higher and −2 lies 0.29 eV higher. (−3/−4) lies 5.08 eV above the valence-band top and 0.38 eV below the conduction-band bottom.", "At a charge of 0, it has 6 O at 2.15 Å, where Dy had 6 O at 2.28 Å. At a charge of +1, with one unpaired electron and 73% of the atoms' spin on one Ir, it has 6 O at 2.07 to 2.10 Å, where Dy had 6 O at 2.28 Å. At a charge of +2, with two unpaired electrons and 66% of the atoms' spin on one Ir, it has 6 O at 2.03 Å, where Dy had 6 O at 2.28 Å. At a charge of +3, with three unpaired electrons and 57% of the atoms' spin on one Ir, it has 6 O at 1.97 Å, where Dy had 6 O at 2.28 Å. At a charge of −3, with one unpaired electron and 81% of the atoms' spin on one Ir, it has 2 O at 2.01 Å, where Dy had 6 O at 2.28 Å (of which 4 O are now 2.94 to 3.58 Å away), and lies 1.3 Å off the site.", "Formation energy, not settled: 1.96 eV with the Fermi level in mid-gap (−3.53 eV at the valence-band top and −1.55 eV at the conduction-band bottom), under the conditions of growth that favour the defect most, with chemical potentials, counted from the elements at 0 K, of 0.00 eV for Ir and −7.22 eV for Dy, in equilibrium with elemental Ir and solid Dy₂Ir₂O₇ (structure by analogy). Where the energy is below zero, the defect would form until it had moved the Fermi level.", "At a charge of +1 the defect can capture an electron from the conduction-band bottom, which frees 2.91 eV. Its luminescence isn't settled, since its levels aren't, so these numbers are only for information. The atoms then move, by 1.3 amu^½ Å in mass-weighted distance, and give 0.83 eV to phonons, so the emission peaks at 2.08 eV. Of that relaxation, 0.32 eV is the correction for the cell's size, mostly for the ions' polarisation beyond it. The motion and its forces are only those within the cell. By the forces that set off that motion, the phonons' mean energy is 67 meV, and so the Huang–Rhys factor is 12. That makes the band 0.56 eV wide at half its height in the cold, and 0.60 eV at 300 K. The two states' parabolas cross 1.3 eV up, which is the classical barrier to capture without light. Any error in HSE06's gap passes into these energies.", "At a charge of −1 at least one starting structure didn't settle, or moved atoms too far out for this cell, and is left out. Where Ir has a partly filled d or f shell, its levels are less sure, since r²SCAN misplaces such a shell.", "The chemical potentials rest on energies at 0 K in r²SCAN, by our DFT code, of the elements, the host and any competing phases, each relaxed within its symmetry and searched for lower magnetic states in small cells. Those phases were picked from lists of known and predicted crystals by earlier calculations and learned potentials' estimates, so one may have been missed. Unmeasured cells that seem to be only the host with a little of the guest weren't counted.", "The potentials depend on a compound of which our lists have no measured structure. If it isn't really so stable, the defect would usually cost less.", "In our DFT code's runs too the 4f electrons of Dy were held in the core, which can put a potential that is counted from the metal some tenths of an eV off."], "on HSE06": ["The defect's levels aren't settled, since at a charge of −1 a run didn't finish or didn't settle. The study goes on without counting those runs of the defect, so none of the numbers below is settled.", "Our DFT code then relaxed the perfect cell and eight of the defect's structures in HSE06, on the same lattice. The perfect cell's atoms hardly moved. The valence-band top and the gap of 5.46 eV are HSE06's by our DFT code for the crystal's own cell, whose atoms were relaxed likewise, but on a k-mesh and with its symmetry kept. That widened the gap by 0.01 eV. The 4f electrons of Dy are held in the core, so any band edge, level or trapping that they would bring is left out.", "At each structure's end our DFT code searched for a lower electronic state, with the net spin free. The atoms were held in that search, so it can miss a state that is lower only once they have moved. For the states that count it found none more than 0.03 eV lower.", "As the Fermi level rises through the gap, the defect's charge goes from +3 to +2, then +1, then 0, then −3, then −4. (+3/+2) lies 0.82 eV above the valence-band top and 4.64 eV below the conduction-band bottom. (+2/+1) lies 1.65 eV above the valence-band top and 3.81 eV below the conduction-band bottom. (+1/0) lies 2.57 eV above the valence-band top and 2.90 eV below the conduction-band bottom. (0/−3) lies 4.59 eV above the valence-band top and 0.87 eV below the conduction-band bottom. It takes more than one electron at once (negative U), and there the charge −1 lies 0.10 eV higher and −2 lies 0.22 eV higher. (−3/−4) lies 5.23 eV above the valence-band top and 0.23 eV below the conduction-band bottom.", "Counting from the valence-band top, the study from r²SCAN's energies, in HSE06's gap of 5.45 eV on r²SCAN's structure, has (+3/+2) at 1.09 eV; (+2/+1) at 1.85 eV; (+1/0) at 2.54 eV; (0/−3) at 4.41 eV; (−3/−4) at 5.08 eV.", "At a charge of 0, it has 6 O at 2.13 Å, where Dy had 6 O at 2.28 Å. At a charge of +1, with one unpaired electron and 72% of the atoms' spin on one Ir, it has 6 O at 2.03 to 2.10 Å, where Dy had 6 O at 2.28 Å. At a charge of +2, with two unpaired electrons and 65% of the atoms' spin on one Ir, it has 6 O at 1.99 Å, where Dy had 6 O at 2.28 Å. At a charge of +3, with three unpaired electrons and 57% of the atoms' spin on one Ir, it has 6 O at 1.94 Å, where Dy had 6 O at 2.28 Å. At a charge of −3, with one unpaired electron and 81% of the atoms' spin on one Ir, it has 2 O at 1.98 Å, where Dy had 6 O at 2.28 Å (of which 4 O are now 2.93 to 3.57 Å away), and lies 1.3 Å off the site.", "The defect's own relaxation in HSE06 gained 0.11 eV at +3, 0.09 eV at +2, 0.08 eV at +1, 0.02 eV at 0, 0.01 eV at −1, 0.03 eV at −2, 0.02 eV at −3 and 0.02 eV at −4.", "At a charge of +1 the defect can capture an electron from the conduction-band bottom, which frees 2.90 eV. Its luminescence isn't settled, since its levels aren't, so these numbers are only for information. The atoms then move, by 1.5 amu^½ Å in mass-weighted distance, and give 0.93 eV to phonons, so the emission peaks at 1.96 eV. Of that relaxation, 0.32 eV is the correction for the cell's size, mostly for the ions' polarisation beyond it. The motion and its forces are only those within the cell. By the forces that set off that motion, the phonons' mean energy is 71 meV, and so the Huang–Rhys factor is 13. That makes the band 0.60 eV wide at half its height in the cold, and 0.65 eV at 300 K. The two states' parabolas cross 1.0 eV up, which is the classical barrier to capture without light. Any error in HSE06's gap passes into these energies.", "At a charge of −1 at least one starting structure didn't settle, or moved atoms too far out for this cell, and is left out. Where Ir has a partly filled d or f shell, its levels are less sure, since its starting structures and spins come from semilocal functionals, and a hybrid too can misplace such a shell. That near the conduction-band bottom, and at so high a charge, (−3/−4) may not lie in the gap at all, given the error of the correction for the cell's size."], "on DD-RSH-CAM": ["The defect's levels aren't settled, since at a charge of −1 a run didn't finish or didn't settle. The study goes on without counting those runs of the defect, so none of the numbers below is settled.", "Our DFT code then relaxed the perfect cell and eight of the defect's structures in DD-RSH-CAM, on the same lattice. The perfect cell's atoms hardly moved. The valence-band top and the gap of 6.73 eV are DD-RSH-CAM's by our DFT code for the crystal's own cell, whose atoms were relaxed likewise, but on a k-mesh and with its symmetry kept. That narrowed the gap by 0.01 eV. The 4f electrons of Dy are held in the core, so any band edge, level or trapping that they would bring is left out. DD-RSH-CAM's share of exact exchange falls from 100% at short range to 25% at long range, which is the inverse of the crystal's electronic permittivity, and is half way between at 0.3 Å.", "At each structure's end our DFT code searched for a lower electronic state, with the net spin free. The atoms were held in that search, so it can miss a state that is lower only once they have moved. For the states that count it found none more than 0.03 eV lower.", "As the Fermi level rises through the gap, the defect's charge goes from +3 to +2, then +1, then 0, then −1, then −3, then −4. (+3/+2) lies 1.48 eV above the valence-band top and 5.25 eV below the conduction-band bottom. (+2/+1) lies 2.42 eV above the valence-band top and 4.30 eV below the conduction-band bottom. (+1/0) lies 3.38 eV above the valence-band top and 3.35 eV below the conduction-band bottom. (0/−1) lies 5.56 eV above the valence-band top and 1.16 eV below the conduction-band bottom. (−1/−3) lies 5.60 eV above the valence-band top and 1.13 eV below the conduction-band bottom. It takes more than one electron at once (negative U), and there the charge −2 lies 0.28 eV higher. (−3/−4) lies 6.36 eV above the valence-band top and 0.36 eV below the conduction-band bottom.", "Counting from the valence-band top, the study from r²SCAN's energies, in HSE06's gap of 5.5 eV, has (+3/+2) at 1.09 eV; (+2/+1) at 1.85 eV; (+1/0) at 2.54 eV; (0/−3) at 4.41 eV; (−3/−4) at 5.08 eV. That puts (+3/+2) 4.36 eV, (+2/+1) 3.60 eV, (+1/0) 2.91 eV, (0/−3) 1.04 eV and (−3/−4) 0.38 eV below HSE06's conduction-band bottom.", "At a charge of 0, it has 6 O at 2.12 Å, where Dy had 6 O at 2.28 Å. At a charge of +1, with one unpaired electron and 75% of the atoms' spin on one Ir, it has 6 O at 2.02 to 2.09 Å, where Dy had 6 O at 2.28 Å. At a charge of −1, with one unpaired electron and 80% of the atoms' spin on one Ir, it has 6 O at 2.15 to 2.60 Å, where Dy had 6 O at 2.28 Å. At a charge of +2, with two unpaired electrons and 71% of the atoms' spin on one Ir, it has 6 O at 1.98 Å, where Dy had 6 O at 2.28 Å. At a charge of +3, with three unpaired electrons and 62% of the atoms' spin on one Ir, it has 6 O at 1.92 Å, where Dy had 6 O at 2.28 Å.", "The defect's own relaxation in DD-RSH-CAM gained 0.26 eV at +3, 0.19 eV at +2, 0.14 eV at +1, 0.04 eV at 0, 0.01 eV at −1, 0.03 eV at −2, 0.02 eV at −3 and 0.02 eV at −4.", "At a charge of 0 the defect can capture a hole from the valence-band top, which frees 3.38 eV. Its luminescence isn't settled, since its levels aren't, so these numbers are only for information. The atoms then move, by 1.6 amu^½ Å in mass-weighted distance, and give 0.99 eV to phonons, so the emission peaks at 2.39 eV. Of that relaxation, 0.33 eV is the correction for the cell's size, mostly for the ions' polarisation beyond it. The motion and its forces are only those within the cell. By the forces that set off that motion, the phonons' mean energy is 67 meV, and so the Huang–Rhys factor is 15. That makes the band 0.60 eV wide at half its height in the cold, and 0.65 eV at 300 K. The two states' parabolas cross 1.4 eV up, which is the classical barrier to capture without light. Any error in DD-RSH-CAM's gap passes into these energies.", "At a charge of −1 at least one starting structure didn't settle, or moved atoms too far out for this cell, and is left out. Where Ir has a partly filled d or f shell, its levels are less sure, since its starting structures and spins come from semilocal functionals, and a hybrid too can misplace such a shell."]}, "run_times": ["HSE06 single point, with a search for lower states, in our DFT code, 2 runs (80 atoms): 390 to 1,540 s each on 8 vCPUs (AMD EPYC, Intel Xeon).", "HSE06 relaxation, with a search for lower states, in our DFT code, 9 runs (80 atoms): 262 to 3,135 s each on 8 vCPUs (AMD EPYC, Intel Xeon).", "HSE06 band edges of the host in our DFT code (40 atoms): 62 s on 16 vCPUs (AMD EPYC).", "HSE06 relaxation of the host's own cell in our DFT code (40 atoms): 125 s on 8 vCPUs (AMD EPYC).", "HSE06 band edges of the host in our DFT code (40 atoms): 200 s on 8 vCPUs (Intel Xeon).", "DD-RSH-CAM single point, with a search for lower states, in our DFT code, 2 runs (80 atoms): 574 to 2,156 s each on 8 vCPUs (AMD EPYC, Intel Xeon).", "DD-RSH-CAM relaxation, with a search for lower states, in our DFT code, 9 runs (80 atoms): 232 to 4,912 s each on 8 vCPUs (AMD EPYC, Intel Xeon).", "DD-RSH-CAM band edges of the host in our DFT code (40 atoms): 78 s on 16 vCPUs (AMD EPYC).", "DD-RSH-CAM relaxation of the host's own cell in our DFT code (40 atoms): 244 s on 8 vCPUs (AMD EPYC).", "DD-RSH-CAM band edges of the host in our DFT code (40 atoms): 572 s on 8 vCPUs (Intel Xeon)."]}